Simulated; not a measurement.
{"step": "EtCpH* → (EtCp)* + H*", "abbreviations": {"EtCpH": "1-ethylcyclopentadiene, C7H10", "EtCp": "ethylcyclopentadienyl, C7H9"}, "face": "Rh(111)", "about": "Part of a network of reactions for the thermal atomic layer deposition of Rh on itself. The slab was cut from the crystal at rev-vdW-DF2's lattice (a = 3.811 Å), and is 6.6 Å thick, with its lowest 50% of atoms held. In rev-vdW-DF2's tests of this slab with Cl, CO and an adatom, a finer k-mesh than the energies' moved an energy of adsorption by up to 0.01 eV (0.6%), a wider cell (where the site was the same) by 0.04 eV (2.1%), and more held layers by 0.06 eV (3.0%), where the percentages are of those energies' mean size. The clean slab has no moment in rev-vdW-DF2, but r²SCAN+rVV10 has a magnetic state that is 3 meV an atom lower, which isn't used.", "method": "Plane-wave PAW DFT in our DFT code. rev-vdW-DF2 made the structures and vibrations, from starts that learned potentials proposed, and r²SCAN+rVV10, optB88-vdW and RPBE are single points on those structures. optB88-vdW is close kin to rev-vdW-DF2, so their agreement shows little, and RPBE has no dispersion, so it binds large fragments too weakly. A star marks what is adsorbed. Each fragment is alone in its cell on a clean face, where a film that grows is crowded and rough. Energies are electronic, with no zero-point energy unless they say so. The slab is Rh64, with its lowest 32 atoms held, in a cell of 1.01 nm² by 25 Å, with a dipole correction. Its k-mesh is 2×2 shifted for structures and 3×3 shifted for energies, which are extrapolated from a Gaussian smearing of 0.2 eV. Each energy had a search for lower electronic states. rev-vdW-DF2's also tested for a magnet, and the other methods have spin only where it found one. Wavenumbers are with the slab held still, so by the reduced mass the stretch of a bond to one of its atoms is too low, by up to about half where that atom is much the lighter. Reactants and products are each at their lowest found, and apart, from runs that aren't among those timed here. Free molecules and solids were relaxed in rev-vdW-DF2 too, in cells and meshes of their own, and each method has one cutoff for them and the slab. Atoms count as bonded within 1.22 times the sum of their covalent radii plus 0.1 Å, and hollows of different stacking aren't told apart.", "search": "The learned potential PET-MAD began 18 scans and 40 guesses with the bonds half made, and refined the lowest, which it also tried at 24 other places. Another learned potential climbed from 32 copies of the lowest tops. DFT tried 4 of the lowest paths, and a lower one may exist. Moves between sites and conformers are taken to be faster than the step. One calculator jumped between all these structures, which is the likely cause of any warning on its trajectory's energy.", "known_errors": ["Against 15 barriers of small molecules on Ru, Rh, Ir and NiAl, derived from measurements (three are those of functionals that match molecular beams, one of them RPBE), the mean absolute error was 0.41 eV (46% of the mean size) in rev-vdW-DF2, 0.50 (55%) in r²SCAN+rVV10, 0.35 (39%) in optB88-vdW and 0.16 (18%) in RPBE. On average rev-vdW-DF2 put the 7 from the gas 0.56 eV (77%) too low, the 5 splittings on the surface 0.29 eV (31%) too low and the 3 recombinations 0.28 eV (22%) too high. In rev-vdW-DF2, 29 differences between them of over 0.2 eV (0.87 on average) were 58% off, and 86% had the right sign. So rev-vdW-DF2 missed our pass mark (0.2 eV and 25%, with differences under 50% off and 85% right in sign). RPBE met it. Trends between faces are barely tested. No measured case had a halogen, a precursor or a large ligand, or was on Mo or a silicide.", "A random 162 steps were searched again on PET-MAD alone, about three times as hard and from another seed. In rev-vdW-DF2 its top was over 0.1 eV lower (about 14% of a typical barrier) in 24, and that much higher in 11. Only 10 of the lower ones were converged saddles that lead to the products, and those were at most 0.5 eV lower.", "As a test of the program alone, VASP made r²SCAN+rVV10 single points on the same structures for 1099 steps of smaller fragments without spin. Its barriers differed from our DFT code's by a mean 0.004 eV (0.6% of their mean size), and by at most 0.03."], "outcome": "The top is a saddle that was converged on DFT's forces, with a negative curvature along its mode. DFT relaxations from its two sides gave the structures before and after it. Those could stop at 0.05 eV/Å, so either may be a shelf and no true minimum.", "top_above_the_reactants_eV": {"rev-vdW-DF2": 0.29, "r²SCAN+rVV10": 0.26, "optB88-vdW": 0.4, "RPBE": 0.36, "range": "0.14 eV, 43% of their mean size (0.14 eV without RPBE)"}, "top_above_the_free_molecule_eV": {"rev-vdW-DF2": -2.13, "r²SCAN+rVV10": -2.59, "optB88-vdW": -1.96, "RPBE": -0.15, "range": "2.44 eV, 143% of their mean size (0.63 eV without RPBE)", "signs": "agree"}, "reaction_energy_eV": {"rev-vdW-DF2": -0.62, "r²SCAN+rVV10": -0.71, "optB88-vdW": -0.53, "RPBE": -0.53, "range": "0.18 eV, 30% of their mean size (0.18 eV without RPBE)", "signs": "agree"}, "rates": {"about": "By transition-state theory, at kT/h over the highest in free energy of the top and the two sides, with no tunnelling, diffusion or count of equivalent paths. Where two fragments meet, a constant is per site, and is to be multiplied by both coverages. The adsorbate's atoms vibrate harmonically on a rigid slab, with imaginary modes and those under 50 cm⁻¹ raised to that, which understates the entropy of what is loosely bound.", "°C": [200, 300, 400], "forward": {"rev-vdW-DF2_zero_point_change_to_the_top_eV": -0.12, "rev-vdW-DF2_prefactor_over_the_top_at_300_°C_per_s": "1.3e+13", "log10_rate_constant_per_s": {"rev-vdW-DF2": [11.1, 11.5, 11.8], "r²SCAN+rVV10": [11.5, 11.9, 12.1], "optB88-vdW": [10.1, 10.7, 11.1], "RPBE": [10.5, 11.0, 11.4], "range": [1.4, 1.2, 1.0], "range_without_RPBE": [1.4, 1.2, 1.0]}}, "backward": {"rev-vdW-DF2_zero_point_change_to_the_top_eV": 0.0, "rev-vdW-DF2_prefactor_over_the_top_at_300_°C_per_s": "1.1e+13", "log10_rate_constant_per_s": {"rev-vdW-DF2": [3.3, 5.0, 6.3], "r²SCAN+rVV10": [2.7, 4.5, 5.8], "optB88-vdW": [3.1, 4.9, 6.1], "RPBE": [3.5, 5.2, 6.4], "range": [0.8, 0.7, 0.6], "range_without_RPBE": [0.6, 0.5, 0.5]}}, "from_the_gas": {"about": "Of an ideal gas that is trapped at every collision, and then either leaves or takes this step, on 15 sites a nm².", "collisions_per_site_and_s_at_10_Pa": [8300.0, 7600.0, 7000.0], "log10_chance_per_collision": {"rev-vdW-DF2": [0.0, 0.0, 0.0], "r²SCAN+rVV10": [0.0, 0.0, 0.0], "optB88-vdW": [0.0, 0.0, 0.0], "RPBE": [-3.1, -3.5, -3.7], "range": [3.1, 3.5, 3.7], "range_without_RPBE": [0.0, 0.0, 0.0]}}}, "in_rev-vdW-DF2": {"apart": {"EtCpH*": "C to 1 Rh (×4)", "(EtCp)*": "C to 1 Rh (×5)", "H*": "H to 3 Rh"}, "along_the_path": {"before": {"eV_against_the_top_on_the_structures_mesh": -0.22, "parting_C15–H17_Å": 1.14, "bonded": "C to 1 Rh (×4); H to 1 Rh"}, "top": {"eV_against_the_top_on_the_structures_mesh": 0.0, "parting_C15–H17_Å": 1.48, "bonded": "C to 1 Rh (×5); H to 1 Rh"}, "after": {"eV_against_the_top_on_the_structures_mesh": -0.85, "parting_C15–H17_Å": 2.63, "bonded": "C to 1 Rh (×5); H to 3 Rh"}}, "at_the_top": {"bonds_to_the_slab_Å": {"C8–Rh(s)": [2.18], "C9–Rh(s)": [2.17], "C11–Rh(s)": [2.17], "C13–Rh(s)": [2.14], "C15–Rh(s)": [2.22], "H17–Rh(s)": [1.62]}, "own_bonds_Å": {"C1–C5": 1.52, "C5–C8": 1.51, "C8–C9": 1.44, "C9–C11": 1.48, "C11–C13": 1.44, "C8–C15": 1.51, "C13–C15": 1.5}, "bader_charge_e": -0.08, "bader_charges_e": {"C1": 0.02, "C5": 0.05, "C8": -0.06, "C9": -0.09, "C11": -0.09, "C13": -0.08, "C15": -0.08}, "work_function_eV": {"clean": 5.43, "with_it": 4.17}, "d_band_centre_of_the_bonded_atoms_when_clean_eV": -1.77, "largest_move_of_a_slab_atom_Å": 0.22, "wavenumbers_cm-1": "844i 65 96 122 126 144 217 232 312 330 375 406 468 563 596 655 738 746 783 808 831 886 938 959 962 1022 1034 1045 1097 1107 1177 1210 1231 1278 1312 1320 1351 1367 1398 1407 1431 1948 2783 2808 2881 2904 2968 3017 3065 3074 3084", "structure_Å": "C1 0.00 0.00 3.24; H2 0.52 0.72 3.88; H3 0.59 -0.09 2.30; H4 0.02 -0.98 3.73; C5 -1.43 0.42 2.95; H6 -1.96 -0.38 2.40; H7 -1.98 0.51 3.91; C8 -1.61 1.74 2.23; C9 -0.66 2.82 2.20; H10 0.35 2.75 2.60; C11 -1.39 4.11 2.17; H12 -0.95 5.03 2.54; C13 -2.80 3.84 2.14; H14 -3.55 4.52 2.54; C15 -3.00 2.35 2.23; H16 -3.58 2.05 3.12; H17 -4.14 1.68 1.58; Rh(s) -0.81 1.96 0.21; Rh(s) -2.18 4.35 0.15; Rh(s) -3.54 1.97 0.10"}}, "notes": ["No barrier was sought between the gas and its adsorbed state."], "run_times": ["a search for a fragment's poses with the learned potential PET-MAD (81 atoms): 553 s on 16 vCPUs (Intel Xeon).", "a search for a step's saddles with the learned potential PET-MAD (81 atoms): 361 s on 16 vCPUs (AMD EPYC).", "rev-vdW-DF2 search for a saddle and its ends in our DFT code, with the learned potential PET-MAD choosing the steps, 2 runs (81 atoms): 333 to 974 s each on 16 vCPUs (AMD EPYC, Intel Xeon).", "rev-vdW-DF2 relaxation of a slab in our DFT code (64 atoms): 27 s on 16 vCPUs (AMD EPYC).", "rev-vdW-DF2 single point on a slab in our DFT code, with a search for lower electronic states, 3 runs (64 to 81 atoms): 18 to 273 s each on 16 vCPUs (AMD EPYC).", "r²SCAN+rVV10 single point on a slab in our DFT code, with a search for lower electronic states, 2 runs (64 to 81 atoms): 101 to 247 s each on 16 vCPUs (AMD EPYC, Intel Xeon).", "optB88-vdW single point on a slab in our DFT code, with a search for lower electronic states, 2 runs (64 to 81 atoms): 40 to 56 s each on 16 vCPUs (AMD EPYC).", "RPBE single point on a slab in our DFT code, with a search for lower electronic states, 2 runs (64 to 81 atoms): 29 to 41 s each on 16 vCPUs (AMD EPYC).", "searches for saddles and their ends with a learned potential, and not DFT (81 atoms): 5 s on one shared H100.", "rev-vdW-DF2 force constants of an adsorbate by finite differences in our DFT code, 3 runs (81 atoms): 433 to 1,624 s each on 16 vCPUs (AMD EPYC, Intel Xeon)."]}